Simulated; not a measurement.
{"formula": "YN", "space_group": "Fm-3m", "property": "the band gap as a Kohn–Sham gap plus an explicit derivative discontinuity", "method": {"name": "the GLLB-SC potential, starting from the crystal as relaxed in r²SCAN", "program": "GPAW 26.7.0", "run_in": "GLLB-SC", "in_general": "Kuisma and colleagues' potential (2010) models exact exchange, and jumps when an electron is added. It runs self-consistently on the ground state's structure, in any antiferromagnetic order, without spin–orbit coupling. Against measured gaps (Tran and Blaha's list, 2017), at measured cells, ours err by 0.35 eV without bias for 29 common s–p semiconductors. They average 0.8 eV too high for 19 wide-gap insulators, and 0.9 too low for four copper(I) compounds. GPAW gives the levels and the discontinuity, and our own scripts find the band edges. Any check in JDFTx uses pseudopotentials from an atomic solver of our own, since it can't read GPAW's files."}, "structure": {"cell": {"a": 4.896}, "sites": [["Y", "4a", 0, 0, 0], ["N", "4b", 0.5, 0.5, 0.5]], "relaxed_in": "r²SCAN", "starting_structure": "a measured one from the Crystallography Open Database"}, "values": {"band_gap_in_GLLB-SC_in_eV": 1.6, "excess_of_the_least_direct_gap_over_the_band_gap_in_GLLB-SC_in_eV": 0.35}, "notes_on_the_results": {"notes": ["Band gap in GLLB-SC, by GPAW, on the structure that r²SCAN gave: 1.60 eV, indirect, from Γ to X. The least direct gap is 1.95 eV, at X.", "The Kohn–Sham levels lie 1.11 eV apart, and the derivative discontinuity raises the empty ones by 0.49 eV.", "Band gap in r²SCAN itself, by our DFT code in the ground state: 0.58 eV, indirect, from Γ to X."]}, "run_times": {"this_calculation": ["GPAW, GLLB-SC ground state and band-edge search (2 atoms, 9×9×9 k-mesh): 20 s on 16 vCPUs (Intel Xeon)."]}}